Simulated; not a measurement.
{"formula": "Sc5Bi4Se", "space_group": "I4/mmm", "property": "electron–phonon coupling and superconductivity", "method": {"name": "Harmonic phonons and their coupling to the electrons by linear response in PBEsol, with spin–orbit coupling, and then the isotropic Eliashberg equations, with an assumed μ* of 0.13, the conventional value (arXiv:cond-mat/9604124), which we take at the phonons' root mean square energy", "program": "dft", "known_error": "In our tests on 11 heavy superconductors it gave 0.4 to 3.4 times the measured transition temperatures, and typically 0.8 times."}, "notes": ["The mesh of phonons stands for a supercell 12 Å wide. The electrons' smearing of 0.4 eV, with which the phonons were calculated, can hide a weak charge-density wave. For the sums over the Fermi surface, the phonons and their coupling were interpolated onto a much denser mesh.", "A transition temperature of zero means that none was found down to 0.1 K.", "Our own script gets the gap at 0 K, which is Δ and not 2Δ, from the isotropic transition by Mitrović's fit, the coherence length from that gap, and the penetration depth from λ and the plasma energy, as means over directions for a crystal without defects.", "It's in PBEsol since we don't run r²SCAN's linear response with spin–orbit coupling."], "caution": "Some of these results are doubtful; see the notes after them.", "structure": {"cell": {"a": 4.167, "c": 29.367}, "sites": [["Sc", "2a", 0, 0, 0], ["Sc", "4e", 0, 0, 0.2014], ["Sc", "4e", 0, 0, 0.4073], ["Bi", "4e", 0, 0, 0.0992], ["Bi", "4e", 0, 0, 0.3031], ["Se", "2b", 0, 0, 0.5]], "relaxed_in": "r²SCAN+rVV10", "starting_structure": "a calculated one from the Alexandria database"}, "values": {"electron_phonon_coupling_lambda": 0.38, "lambda_by_the_element_that_moves": {"Sc": 0.2, "Bi": 0.13, "Se": 0.05}, "three_lowest_branches_share_of_lambda_percent": 17, "most_strongly_coupled_share_of_the_zone_that_gives_half_of_lambda_percent": 37, "superconducting_temperature_K": 0.13, "superconducting_temperature_at_other_mu_star_K": {"0.10": 0.35, "0.16": 0}, "superconducting_temperature_anisotropic_K": 4.6, "superconducting_temperature_by_mcmillans_formula_K": 0.15, "superconducting_temperature_by_allen_and_dynes_formula_K": 0.15, "superconducting_gap_meV": 0.02, "gap_spread_percent": 490, "london_penetration_depth_nm": 93, "coherence_length_nm": 3200, "sommerfeld_coefficient_with_phonon_enhancement_mJ_per_K2_per_mol_of_formula_units": 11, "states_of_both_spins_at_fermi_level_per_eV_per_atom": 0.34, "plasma_energy_eV": 2.5, "root_mean_square_fermi_speed_1e6_m_per_s": 0.42, "coupling_weighted_logarithmic_mean_phonon_energy_meV": 11, "coupling_weighted_root_mean_square_phonon_energy_meV": 14, "lambda_times_mean_square_phonon_energy_meV2": 75, "phonon_energy_below_which_half_of_lambda_lies_meV": 9.5, "highest_phonon_energy_meV": 29}, "ground_state": {"method": "r²SCAN+rVV10", "program": "dft", "energy_above_hull_meV_per_atom": 40, "magnetic_order": "none"}, "notes_on_the_results": {"notes": ["The values aren't for the structure given, but for the one to which it relaxes again in PBEsol without dispersion forces or spin–orbit coupling, where its volume is 2.2% smaller.", "The anisotropic transition temperature is from equations that let the gap vary over the Fermi surface, and follow the density of states away from the Fermi level. At a quarter of that temperature, the middle 90% of the states at the Fermi level have gaps of 0.00 to 0.81 meV, a spread of 491% of their mean. Those gaps fall into two groups, with about 80% of the states near 0.02 and the rest near 0.76 meV.", "The isotropic gap and coherence length may be far off in a crystal with two groups of gaps.", "With an eighth of the points on the mesh for the Fermi surface, λ comes out 8% higher, and the transition 0.1 K higher. That is usually mostly the coarser mesh's own error, and no error bar. The full mesh's density of states is within 3% of the converged one. The phonons' own mesh wasn't refined. The phonons were calculated directly at none of the wavevectors that would double the primitive cell, so an instability there could be missed.", "A run warned that the anisotropic equations gave gaps of both signs. An assumed μ* can then stand for too little repulsion, so their transition temperature may be too high.", "The anisotropic transition temperature is over three times the isotropic one. It and the gaps' spread may rest on the coupling between a few states, which the mesh may not resolve."]}, "run_times": {"this_property": ["PBEsol single point, 2 runs (10 atoms): 6 s (49 k-points) and 18 s (400 k-points) on 4 vCPUs (Intel Xeon).", "PBEsol relaxation (10 atoms, 243 k-points, 5 steps): 19 s on 4 vCPUs (AMD EPYC).", "PBEsol+SOC DFPT electron–phonon coupling with its ground state, Boltzmann resistivity and Eliashberg equations (10 atoms, 243 k-points, 9-point q-mesh, 4,608-point fine k- and q-mesh): 86 min on 60 vCPUs (AMD EPYC).", "Together these used 86 vCPU-hours."]}}